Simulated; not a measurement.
{"formula": "Ba2ZnGaN", "space_group": "P2_1/m", "property": "Bader charges", "method": {"name": "r²SCAN+rVV10, with Bader's analysis of the density", "program": "our DFT code", "known_error": "In our tests on over 100 crystals, our DFT code's and VASP's mean charges of an element differed by 0.01 e in the median, and by about 0.3 e at most, in perchlorates, where our DFT code's match a calculation with all the electrons."}, "notes": ["A Bader charge is not an oxidation state: in a salt it's usually smaller, and in an alloy it also counts how the atoms share the space.", "Our own script averages the atoms' charges, and gives any maximum of the density on a bond between two like atoms of a non-metal or metalloid to those atoms.", "Electrons between the atoms, as in an electride, count as an atom's unless the density has a maximum there.", "The remaining notes are on the crystal's structure and ground state.", "r²SCAN+rVV10 can give a metal moments that are too large, or that the real one lacks, and can choose the wrong order."], "caution": "The crystal's structure or ground state is in some doubt; see the notes after the results.", "values": {"mean_charges_e": {"Ba": 1.26, "Zn": -0.01, "Ga": -0.84, "N": -1.69}, "mean_basin_volumes_Å3": {"Ba": 29.1, "Zn": 21.9, "Ga": 36.8, "N": 18.1}}, "structure": {"cell": {"a": 7.631, "b": 4.036, "c": 9.299, "beta": 109.45}, "sites": [["Ba", "2e", 0.1872, 0.25, 0.3793], ["Ba", "2e", 0.1959, 0.25, 0.962], ["Zn", "2e", 0.5563, 0.25, 0.7533], ["Ga", "2e", 0.6683, 0.25, 0.2964], ["N", "2e", 0.8231, 0.25, 0.8299]], "relaxed_in": "r²SCAN+rVV10", "starting_structure": "a calculated one from the Alexandria database"}, "ground_state": {"method": "r²SCAN+rVV10", "program": "our DFT code", "energy_above_hull_meV_per_atom": 96, "magnetic_order": "antiferromagnetic"}, "notes_on_the_results": {"notes": ["The remaining notes are on the crystal's structure and ground state.", "In its magnetic order, a distortion strains the crystal by up to 0.3% and shifts atoms by up to 0.01 Å, which is averaged out in the structure that is given."]}, "run_times": {"this_property": ["Our DFT code, r²SCAN+rVV10 single point with Bader charges (20 atoms, 160 k-points, spin-polarised): 2.6 min on 16 vCPUs (Intel Xeon)."]}}